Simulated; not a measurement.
{"formula": "KCu2NbS4", "space_group": "Ama2", "property": "band gap under pressure", "method": {"name": "r²SCAN, from cells of slightly less and more volume with the shape and atoms relaxed, at 0 K", "program": "dft", "known_error": "In our tests of r²SCAN on nine mostly stiff crystals without moments, the gap's dE/d ln V was on average 1.0 eV from the measured one and its dE/dP 7 meV per GPa, though a soft crystal's error per GPa can be many times that."}, "notes": ["The remaining notes are on the crystal's structure and ground state.", "r²SCAN puts Cu's and Ag's filled d levels too high, so such a compound's gap is typically 0.6 to 1.1 eV too narrow, and can close."], "caution": "Some of these results are doubtful; see the notes after them.", "structure": {"cell": {"a": 7.448, "b": 18.413, "c": 5.502}, "sites": [["K", "4b", 0.25, 0.1787, 0], ["Cu", "4a", 0, 0, 0.272], ["Cu", "4b", 0.25, 0.3957, 0.2525], ["Nb", "4b", 0.25, 0.3887, 0.7524], ["S", "4b", 0.25, 0.2917, 0.4938], ["S", "4b", 0.25, 0.494, 0.5174], ["S", "8c", -0.0007, 0.1053, 0.4992]], "relaxed_in": "r²SCAN", "starting_structure": "a calculated one from the Materials Project"}, "values": {"gap_slope_with_pressure_meV_per_GPa": -28.1, "gap_slope_with_log_volume_eV": 0.64, "least_direct_gap_slope_with_log_volume_eV": 0.32, "hydrostatic_bulk_modulus_GPa": 22.8}, "ground_state": {"method": "r²SCAN", "program": "dft", "energy_above_hull_meV_per_atom": 0, "band_gap_eV": 1.94, "magnetic_order": "none"}, "notes_on_the_results": {"notes": ["With 2% less and more volume (steps of 0.02 in ln V), and the shape and atoms relaxed, the pressure changes by +0.49 and −0.43 GPa, which is a bulk modulus of 22.8 GPa. Each 1% of volume changes a by 0.36%, b by 0.50% and c by 0.15%.", "The r²SCAN gap changes by −13 meV when squeezed and by +13 meV when stretched, so dE/d ln V is 0.64 eV and dE/dP is −28.1 meV per GPa.", "The least direct gap changes by −6 meV when squeezed and by +6 meV when stretched, so its dE/d ln V is 0.32 eV and its dE/dP is −13.9 meV per GPa.", "A slope of under 1 eV in the volume is within the method's error, so even its sign is unsure."]}, "run_times": {"this_property": ["r²SCAN relaxation in a fixed cell, 8 runs (16 atoms, 135 k-points): from 15 s (1 step) to 45 s (5 steps) on 16 vCPUs (AMD EPYC), summing to 4.0 min.", "r²SCAN single point with band energies, 3 runs (16 atoms, 24 k-points, bands at 20 k-points): 25 to 27 s each on 4 vCPUs (AMD EPYC), summing to 78 s.", "Together these used 70 vCPU-minutes."]}}